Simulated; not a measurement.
{"formula": "ZrTiO4", "space_group": "P1", "property": "elastic stiffness", "method": {"name": "r²SCAN, from the stresses under strains of about 1% with the atoms relaxed, at 0 K", "program": "dft", "known_error": "In our tests of r²SCAN on semiconductors and insulators without moments, the bulk modulus was typically 6% from the measured one (167 crystals), and the shear modulus 4%, mostly too high (57)."}, "notes": ["The constants are the independent ones, in Voigt's notation, with x along a and y in the plane of a and b.", "The first three moduli are a polycrystal's, as Hill's means of Reuss's and Voigt's bounds, and they give the sound speeds and the Debye temperature. The hydrostatic bulk modulus is a single crystal's, in the limit of zero pressure. The minimum conductivity is Cahill's estimate of what vibrations alone would carry in the same solid fully disordered, at high temperature, and isn't the crystal's.", "An elastically stable crystal can still have unstable vibrations.", "The remaining notes are on the crystal's structure and ground state.", "In a wide-gap oxide of Ti, V, Nb, Ta, Mo or W, the gap in r²SCAN is typically 0 to 15% below the measured edge of absorption, by our tests."], "caution": "The crystal's structure or ground state is in some doubt; see the notes after the results.", "structure": {"cell": {"a": 4.911, "b": 5.388, "c": 10.003, "alpha": 94.71, "beta": 92.35, "gamma": 91.24}, "sites": [["Zr", "1a", 0, 0, 0], ["Zr", "1a", 0.0196, 0.0174, 0.5008], ["Zr", "1a", 0.4355, 0.5022, 0.0041], ["Zr", "1a", 0.9476, 0.577, 0.7198], ["Ti", "1a", -0.0239, 0.5894, 0.2366], ["Ti", "1a", 0.4733, 0.4774, 0.4781], ["Ti", "1a", 0.4938, 0.1166, 0.7422], ["Ti", "1a", 0.521, 0.0763, 0.2339], ["O", "1a", 0.177, 0.6934, 0.8918], ["O", "1a", 0.2146, 0.665, 0.3951], ["O", "1a", 0.2295, 0.8801, 0.6532], ["O", "1a", 0.177, 0.332, 0.1395], ["O", "1a", 0.2722, 0.8297, 0.145], ["O", "1a", 0.2344, 0.1976, 0.8783], ["O", "1a", 0.237, 0.3633, 0.6153], ["O", "1a", 0.3112, 0.1639, 0.3842], ["O", "1a", 0.6568, 0.1757, 0.0735], ["O", "1a", 0.6657, 0.4201, 0.8334], ["O", "1a", 0.7238, 0.2316, 0.594], ["O", "1a", 0.7102, 0.4109, 0.3192], ["O", "1a", 0.7397, 0.9183, 0.8191], ["O", "1a", 0.7392, 0.7098, 0.5561], ["O", "1a", 0.7993, 0.9163, 0.3145], ["O", "1a", 0.7855, 0.6845, 0.081]], "relaxed_in": "r²SCAN", "starting_structure": "a calculated one from the Materials Project"}, "values": {"bulk_modulus_GPa": 192, "shear_modulus_GPa": 79.7, "young_modulus_GPa": 210, "poisson_ratio": 0.32, "elastically_stable": true, "elastic_constants_GPa": {"C11": 335, "C12": 138, "C13": 155, "C22": 291, "C23": 104, "C33": 358, "C44": 56.3, "C55": 94.9, "C66": 74.4, "C14": 17.8, "C15": -13.3, "C16": 18.3, "C24": -2.7, "C25": -15.7, "C26": 19.1, "C34": 18.9, "C35": -1.4, "C36": 9.6, "C45": 15.7, "C46": -7.0, "C56": 6.1}, "density_g_per_cm3": 5.12, "hydrostatic_bulk_modulus_GPa": 186, "bulk_modulus_bounds_GPa": [186, 198], "shear_modulus_bounds_GPa": [75.1, 84.2], "universal_anisotropy_index": 0.67, "bulk_over_shear_modulus": 2.41, "young_moduli_along_x_y_z_GPa": [228, 224, 277], "linear_compressibilities_along_x_y_z_per_TPa": [1.48, 2.29, 1.59], "longitudinal_sound_speed_km_per_s": 7.63, "transverse_sound_speed_km_per_s": 3.94, "mean_sound_speed_km_per_s": 4.42, "debye_temperature_K": 592, "minimum_lattice_thermal_conductivity_W_per_m_K": 1.7}, "measured": ["Measured on ZrTiO4 (alloy, Pbcn): Young's modulus 161 GPa (impulse excitation on ceramics of several porosities).", "Measured on ZrTiO4 (columbite-type (alpha-PbO2), disordered cations, Pbcn): bulk modulus 144 GPa (ceramic, 300 K, high-pressure x-ray diffraction).", "Measured on ZrTiO4 (orthorhombic, Pbcn): density 5.15 g/cm³ (theoretical density from unit cell).", "Measured on ZrTiO4 (orthorhombic, Pbcn): density 5.06 g/cm³."], "ground_state": {"method": "r²SCAN", "program": "dft", "energy_above_hull_meV_per_atom": 21, "magnetic_order": "none"}, "notes_on_the_results": {"notes": ["The remaining notes are on the crystal's structure and ground state.", "The crystal's relaxation moved far from the starting structure.", "Another structure of this formula, one from Alexandria in space group P2/c, lies 17 meV per atom below the crystal."]}, "run_times": {"this_property": ["r²SCAN relaxation in a fixed cell for the elastic constants, 13 runs (24 atoms, 72 k-points): from 25 s (3 steps) to 46 s (6 steps) on 16 vCPUs (AMD EPYC), summing to 8.6 min."]}}